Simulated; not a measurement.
{"formula": "RbTcHCl6", "space_group": "P1", "property": "orbital make-up of the electronic states", "method": {"name": "r²SCAN+rVV10, with Löwdin's projections of the states", "program": "our DFT code", "known_error": "In our tests on 61 crystals, our DFT code and VASP agreed within 0.05 eV on a centre and 1 point on a share nine times in ten, but another choice of orbitals often changes a share by 10 to 60% of itself, and typically moves a centre by 0.1 eV, or by 0.3 for an early metal's d and 0.7 for a metal's p."}, "notes": ["Our DFT code projects the states on free atoms' orbitals, made orthogonal by Löwdin's method, and our own script averages over energy, so counts and shares are approximate.", "A shell's centre is the mean energy of the middle 80% of its filled states, over all its element's atoms, and its marks are the means around their 10% and 90% points. Its count includes its share of the bonds, so a formally empty shell has one too.", "Energies are from the valence-band top, and states are counted down to −12 eV, or −17 for Rb 4p and Cl 3p. A shell may have gaps between its marks, so its centre is a mean and needn't be a level. Weight in a distant band can pull a mark far out, and the centre too.", "The shares of the highest filled and the lowest empty state are means over any states that are degenerate with them. Those within 0.3 eV can differ, since a flatter band nearby can outweigh that state.", "The rest of the states lies in shells that aren't named, such as most elements' outer s, or in no orbital, as between the atoms. Most metals' empty p shells aren't projected on, so their neighbours' counts and shares take in part of that weight.", "These states are calculated without spin–orbit coupling, which would split Rb 4p.", "The remaining notes are on the crystal's structure and ground state.", "Without a U, the gap in r²SCAN+rVV10 of a compound with moments on an open d shell can be several times too narrow.", "r²SCAN+rVV10 can choose the wrong magnetic order, or give one to a crystal that really has none."], "values": {"filled_shells": {"Rb 4p": {"electrons_per_atom": 6.0, "centre_eV": -9.31, "lower_mark_eV": -9.4, "upper_mark_eV": -9.3}, "Tc 4d": {"electrons_per_atom": 5.1, "centre_eV": -2.93, "lower_mark_eV": -4.5, "upper_mark_eV": -0.2}, "H 1s": {"electrons_per_atom": 0.5, "centre_eV": -6.7, "lower_mark_eV": -6.8, "upper_mark_eV": -5.1}, "Cl 3p": {"electrons_per_atom": 5.4, "centre_eV": -2.41, "lower_mark_eV": -4.7, "upper_mark_eV": -0.8}}, "shares_within_0.3_eV_of_the_valence_band_top_percent": {"Cl 3p": 57, "Tc 4d": 42, "the rest": 1}, "shares_within_0.3_eV_of_the_conduction_band_bottom_percent": {"Tc 4d": 76, "Cl 3p": 21, "the rest": 3}, "shares_of_the_highest_filled_state_percent": {"Cl 3p": 59, "Tc 4d": 40, "the rest": 1}, "shares_of_the_lowest_empty_state_percent": {"Tc 4d": 76, "Cl 3p": 20, "H 1s": 1, "the rest": 3}}, "structure": {"cell": {"a": 6.049, "b": 5.974, "c": 6.274, "alpha": 77.72, "beta": 77.02, "gamma": 93.93}, "sites": [["Rb", "1a", 0, 0, 0], ["Tc", "1a", 0.4894, 0.4922, 0.4995], ["H", "1a", 0.9818, 0.5163, 0.5091], ["Cl", "1a", 0.1544, 0.308, 0.4462], ["Cl", "1a", 0.2772, 0.5628, 0.8337], ["Cl", "1a", 0.4267, 0.8457, 0.2938], ["Cl", "1a", 0.5669, 0.146, 0.7077], ["Cl", "1a", 0.7157, 0.4301, 0.1684], ["Cl", "1a", 0.8368, 0.6878, 0.5585]], "relaxed_in": "r²SCAN+rVV10", "starting_structure": "a calculated one from the Alexandria database"}, "ground_state": {"method": "r²SCAN+rVV10", "program": "our DFT code", "energy_above_hull_meV_per_atom": 40, "magnetic_order": "antiferromagnetic"}, "notes_on_the_results": {"notes": ["The highest energy at which Rb 4p holds most of the states is −9.21 eV, and the next band begins 2.30 eV above that."]}, "run_times": {"this_property": ["Our DFT code, r²SCAN+rVV10 single point with density of states (18 atoms, 4×4×4 k-mesh, 448-point k-mesh for the density of states, spin-polarised): 3.7 min on 16 vCPUs (Intel Xeon)."]}}